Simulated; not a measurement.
{"series": "Scattering at the faces of Cu (fcc), with a thin quenched layer of TaN", "what_changes": "the face", "about": "These values are gathered from the members' own records, and the series may have further members that aren't given here. A pair of members is compared in the methods that have both. The methods disagree on it if two put it in opposite orders, each by more than any stated margin, and it's otherwise too close to tell if one is within that margin. Signs are counted likewise. A percentage is null where the mean size is within the margin. Agreement between methods doesn't show that they're right.", "quantities": [{"quantity": "drift_lost", "methods_and_checks": ["Plane-wave PAW DFT in the DFT code gave the probabilities with which the face reflects each Bloch state at the Fermi level of a half-infinite crystal into each other one. Boltzmann's equation then gave what that costs a current along the face, with the crystal's own band velocities and one mean free path for all states. Nothing is fitted. Structures were relaxed in r²SCAN (with rVV10 under a sheet), in cells about 1 nm wide, but for steps and ordered layers. A learned potential first relaxed any defects and roughness, and annealed or melted any cover that was laid at random, which may have ordered. All methods share those structures. Faces and their endings were chosen by their geometry, and not by their energies. drift_lost is 0 for a face that keeps every electron's velocity along it, and 1 for a diffuse one, and it passes 1 where electrons are turned back. One minus it is the specularity that gives a thick film the same resistivity under Fuchs' boundary condition on this crystal's own Fermi surface. That isn't the one that the free-electron formula would fit, nor the share that keeps its wavevector. The added resistivity times the thickness is for one such face on a film that is much thicker than the mean free path, and doesn't depend on that path. Both are means over the current's directions in the face, unless one is named. A point defect's cross-section is the rise in drift_lost over the flat bare face's, times the area for each defect. The atoms are frozen. Left out are roughness on scales beyond the cell, any conduction by surface states or by a covering layer itself, collisions while an electron lingers at the face, and a thin film's own quantised bands. This method missed its lab check. The main method differed from 14 measured rises in resistivity of thin single-crystal films, of 6 elemental metals, by a factor of 1.8 on average (all too low), with a guessed roughness or cover and the other face diffuse. In the one magnet it was over fourfold too low. It differed from 12 measured effects of covering or roughening a face by a factor of 2.0 on average, and on differences between one metal's covers did hardly better than predicting none. Nearly all of those measurements are from one laboratory. No compound has a firm check. Earlier calculations of scattering at faces missed too. For adsorbates in eight small cells, a cutoff of 570 eV, a thicker slab and a denser self-consistent mesh each moved drift_lost by at most 1.5%, four times the summed k-points by at most 3% (but one bare face's by 7%), and a deeper and finer relaxation by at most 6%. Cells 1.5 times as wide moved it by at most 3% for four rough faces and by +13% for an oxidised one, and raised four lone adsorbates' cross-sections by 0 to 23%. A smearing of 0.2 eV can itself change a face's reflections. Quantum wave packets, in tight-binding models fitted to DFT, were run on wide unrelaxed films 4 to 10 nm thick, with a lifetime of 15 fs. Their rise over the bulk's resistivity was the following multiple of this model's for the same finite film: 1.07 to 1.4 for rough Cu(111) and Cu(100), 1.4 to 1.6 for rough Rh(111), 1.6 to 2.4 for rough Mo(100), 0.8 to 0.9 for flat Cu(111), 1.2 to 1.3 for flat Rh(111), and 1.6 to 1.9 for flat Mo(100). On flat Cu(100) they gave a rise of 2 to 4%, where this model gives under 0.5%."], "members": [{"member": "Cu(111)"}, {"member": "Cu(100)", "r²SCAN": 1.022, "PBEsol": 1.017, "LAK": 1.022}, {"member": "Cu(110)", "note": "Its two samples' drift_lost differs by 0.09.", "r²SCAN": 0.988, "PBEsol": 0.982, "LAK": 0.986}]}, {"quantity": "one face's added resistivity times the film's thickness, in µΩ cm nm", "methods_and_checks": ["Plane-wave PAW DFT in the DFT code gave the probabilities with which the face reflects each Bloch state at the Fermi level of a half-infinite crystal into each other one. Boltzmann's equation then gave what that costs a current along the face, with the crystal's own band velocities and one mean free path for all states. Nothing is fitted. Structures were relaxed in r²SCAN (with rVV10 under a sheet), in cells about 1 nm wide, but for steps and ordered layers. A learned potential first relaxed any defects and roughness, and annealed or melted any cover that was laid at random, which may have ordered. All methods share those structures. Faces and their endings were chosen by their geometry, and not by their energies. drift_lost is 0 for a face that keeps every electron's velocity along it, and 1 for a diffuse one, and it passes 1 where electrons are turned back. One minus it is the specularity that gives a thick film the same resistivity under Fuchs' boundary condition on this crystal's own Fermi surface. That isn't the one that the free-electron formula would fit, nor the share that keeps its wavevector. The added resistivity times the thickness is for one such face on a film that is much thicker than the mean free path, and doesn't depend on that path. Both are means over the current's directions in the face, unless one is named. A point defect's cross-section is the rise in drift_lost over the flat bare face's, times the area for each defect. The atoms are frozen. Left out are roughness on scales beyond the cell, any conduction by surface states or by a covering layer itself, collisions while an electron lingers at the face, and a thin film's own quantised bands. This method missed its lab check. The main method differed from 14 measured rises in resistivity of thin single-crystal films, of 6 elemental metals, by a factor of 1.8 on average (all too low), with a guessed roughness or cover and the other face diffuse. In the one magnet it was over fourfold too low. It differed from 12 measured effects of covering or roughening a face by a factor of 2.0 on average, and on differences between one metal's covers did hardly better than predicting none. Nearly all of those measurements are from one laboratory. No compound has a firm check. Earlier calculations of scattering at faces missed too. For adsorbates in eight small cells, a cutoff of 570 eV, a thicker slab and a denser self-consistent mesh each moved drift_lost by at most 1.5%, four times the summed k-points by at most 3% (but one bare face's by 7%), and a deeper and finer relaxation by at most 6%. Cells 1.5 times as wide moved it by at most 3% for four rough faces and by +13% for an oxidised one, and raised four lone adsorbates' cross-sections by 0 to 23%. A smearing of 0.2 eV can itself change a face's reflections. Quantum wave packets, in tight-binding models fitted to DFT, were run on wide unrelaxed films 4 to 10 nm thick, with a lifetime of 15 fs. Their rise over the bulk's resistivity was the following multiple of this model's for the same finite film: 1.07 to 1.4 for rough Cu(111) and Cu(100), 1.4 to 1.6 for rough Rh(111), 1.6 to 2.4 for rough Mo(100), 0.8 to 0.9 for flat Cu(111), 1.2 to 1.3 for flat Rh(111), and 1.6 to 1.9 for flat Mo(100). On flat Cu(100) they gave a rise of 2 to 4%, where this model gives under 0.5%."], "members": [{"member": "Cu(111)"}, {"member": "Cu(100)", "r²SCAN": 11.66, "PBEsol": 11.67, "LAK": 11.66}, {"member": "Cu(110)", "note": "Its two samples' drift_lost differs by 0.09.", "r²SCAN": 12.99, "PBEsol": 12.87, "LAK": 13.0}]}]}